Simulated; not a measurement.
{"formula": "TaCoP", "space_group": "Pnma", "property": "vacancy", "of": {"defect": "Ta vacancy", "charge": 0}, "method": {"name": "r²SCAN supercell, relaxed in a fixed cell", "program": "dft", "known_error": "In 25 pure metals the vacancy's energy was 0.3 eV from the measured one on average and up to 1.1 eV off; no alloy or metallic compound was checked, and of magnetic compounds only two oxides, whose O vacancies were 0.3 and 0.9 eV too high."}, "notes": ["It is in a ferromagnetic supercell of 72 atoms that repeats every 9.9 Å.", "In the compound the chemical potential of Ta is at most its element's, and wherever it is lower, the vacancy costs less by as much.", "The values leave out spin–orbit coupling.", "The remaining notes are on the crystal's structure and ground state.", "r²SCAN can give a metal moments that are too large, or that the real one lacks, and can choose the wrong order."], "structure": {"cell": {"a": 6.073, "b": 3.566, "c": 6.94}, "sites": [["Ta", "4c", 0.0223, 0.25, 0.1717], ["Co", "4c", 0.1439, 0.25, 0.5656], ["P", "4c", 0.2795, 0.25, 0.8796]], "relaxed_in": "r²SCAN", "starting_structure": "a calculated one from the Materials Project"}, "values": {"formation_energy_with_its_atom_put_in_its_element_eV": 1.31, "the_same_with_no_atom_moved_eV": 1.69, "element_as": "bcc Ta (space group Im-3m)", "change_of_net_moment_muB": -3.2}, "ground_state": {"method": "r²SCAN", "program": "dft", "energy_above_hull_meV_per_atom": 0, "magnetic_order": "ferromagnetic"}, "notes_on_the_results": {"notes": ["Relaxing moves the nearest atoms: 5 P by 0.11 Å inwards on average; 6 Co by 0.02 Å outwards on average; 2 Ta by 0.01 Å inwards.", "A learned potential (PET-OMat) gave DFT its first guess, and found no other low minimum by pushing the atoms around this vacancy."]}, "run_times": {"this_property": ["The learned potential PET-OMat, relaxations of a supercell with a vacancy (71 atoms, 1 defect position): 23 s on 16 vCPUs (Intel Xeon).", "r²SCAN relaxation in a fixed cell, 2 runs (18 k-points, spin-polarised, 4 steps): 2.1 min (72 atoms) and 2.4 min (71 atoms) on 16 vCPUs (AMD EPYC).", "r²SCAN single point, 4 runs (spin-polarised): from 16 s (12 atoms, 108 k-points) to 14 min (71 atoms, 160 k-points) on 16 vCPUs (AMD EPYC), summing to 17 min.", "Together these used 5.8 vCPU-hours.", "Its runs, timed or not, include those on the perfect crystal, but not any shared ones behind its element's energy."]}}